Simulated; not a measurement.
{"material": "amorphous SiO₂/largely crystalline HfO₂ with an oxide layer of 50% Ba and 50% Yb", "family": "dipole layers between amorphous silica and largely crystalline hafnia", "design": {"dopant": "Ba", "codopant": "Yb", "share": 50}, "added_cations_1e14_per_cm2": {"Ba": 3.63, "Yb": 3.63}, "method": "Learned potentials made this structure. NEP89 quenched the two films, and PET-MAD relaxed them, and then, with every mass set to 25 u, melted the middle of the stack at 5000 K, held it at 3200 K for 4.5 ps, cooled it to 1400 K in 9 ps and then to 100 K, and relaxed it. r²SCAN in VASP at 420 eV (PAW, Γ point, dipole correction) then relaxed it for up to 12 steps, towards 0.12 eV/Å. Atoms tagged 0 stayed where the potentials put them, and those tagged 2 moved as one body. A threshold shift is the vacuum step of a blank, which is the same stack with a layer of HfO₂, less this stack's. The learned potential is poor for open 4f shells, so it melted Lu in place of Yb, and only the DFT relaxation tells the two apart. There Yb is trivalent, with its 4f electrons held in the core, so their levels are left out of the gap. Our DFT code has no PAW file of Eu, Gd or Yb with 4f in the core, so VASP calculated these cells. The undoped ones are our DFT code's.", "check_against_measurements": "This method missed its check: for six elements, differences between mean shifts were 0.32 V off, where 0.25 was allowed and predicting no change gives 0.44. That supports a large change's direction, and not its size. The other quantities are unchecked. No measured shift was compared for Ba. No measured shift was compared for Yb.", "limits": "There is no silicon channel, gate metal or fixed charge, and the layer was put at the interface by hand. The potentials have no explicit long-range electrostatics. PET-MAD's energies favour large dipoles more than r²SCAN's do, so it probably exaggerates differences between layers. The slab's free faces can set its gap. The melt's height is fixed by an assumed volume for each oxide, which the added thickness mostly repeats.", "note": "This is one small glass. Its step scatters from glass to glass by 0.6 to 1.2 V, depending on the layer, so only the mean of many is a prediction. A state's shares are of its weight inside VASP's PAW spheres, and another division would give other shares.", "zero_of_the_shifts": "The blank only adds HfO₂ to HfO₂, which should shift nothing, yet its vacuum step lies 0.26 ± 0.05 V from that of the stack with no layer, for an unknown cause. So the zero of these shifts is unsure by about that much, and those from the blank were mostly more negative than the measured ones.", "threshold_shift_of_all_cells_V": {"mean": -0.922, "standard_error": 0.08, "cells": 127, "mean_from_the_stack_with_no_layer": -0.654}, "r2SCAN": {"vacuum_step_hafnia_less_silica_eV": -1.338, "slab_gap_eV": 3.575, "highest_filled_state_shares": {"Si": 0.0, "O": 0.93, "Hf": 0.07, "Yb": 0.0, "Ba": 0.0}, "lowest_empty_state_shares": {"Si": 0.0, "O": 0.16, "Hf": 0.84, "Yb": 0.0, "Ba": 0.0}, "threshold_shift_V": 0.177, "largest_force_left_eV_per_angstrom": 0.113, "dopants": {"Ba": {"effective_coordination_number": 5.2, "oxygen_bond_angstrom": 2.745, "share_of_its_oxygens_on_Si": 0.77, "share_of_its_oxygens_on_Hf": 0.32}, "Yb": {"effective_coordination_number": 5.0, "oxygen_bond_angstrom": 2.177, "share_of_its_oxygens_on_Si": 0.63, "share_of_its_oxygens_on_Hf": 0.37}}, "Si_O_Si_bridges": 40, "oxygens_on_one_Si": 16, "O_O_bonds": 0}, "structure_from_the_learned_potentials": {"cell_angstrom": [10.5, 10.5, 30.0], "elements": "Si Si O O Si O Si O Si Si O O O O O O Si O O Si O O Si O O O O O Si O O O O Si O O Si Si O O Si O Si Si O O Si Si O O O O O O Si O O O O O O O Si O O Si O Si Si O O Si O O O O O O Hf O Hf O O O Hf O O O O O O O Hf O O Hf O O O Hf O Hf Hf Hf Hf O Hf O Hf Hf O Hf O O O O O Hf O O Hf Hf O O Hf Hf O O O O O O O O O Hf Hf O O O Hf O Hf Hf O O Yb Yb O O Ba O O Ba O O Yb O Yb Ba Ba O", "tags": "010100001110000111011110010011111110011000011100010101100011100111101110222111122111211111221222111121221221211221212112212121111211122211211112111111111111111111", "positions_angstrom": [[4.026, 0.804, 6.302], [7.316, 1.494, 12.448], [7.85, 9.579, 5.456], [7.884, 6.442, 10.105], [6.425, 9.243, 6.214], [7.815, 1.216, 8.67], [9.622, 6.257, 6.132], [5.628, 2.714, 8.95], [3.339, 7.041, 14.751], [2.081, 1.95, 11.39], [1.018, 5.491, 11.87], [0.784, 2.546, 5.611], [5.471, 4.987, 5.663], [0.204, 5.222, 5.431], [9.85, 6.064, 7.75], [2.293, 8.116, 14.285], [7.131, 2.478, 9.434], [2.064, 9.691, 9.447], [6.724, 6.075, 7.724], [7.161, 5.421, 9.165], [10.333, 4.367, 9.805], [3.528, 3.831, 10.317], [0.033, 4.269, 11.395], [9.876, 7.841, 5.784], [8.093, 5.905, 5.622], [2.853, 6.33, 16.252], [2.8, 4.302, 5.551], [1.184, 4.244, 7.624], [8.894, 9.672, 11.438], [6.913, 2.2, 11.049], [1.511, 6.292, 9.43], [2.149, 1.75, 9.752], [4.04, 8.087, 17.967], [4.655, 3.992, 9.23], [5.667, 5.126, 9.885], [3.598, 0.368, 7.836], [8.024, 10.09, 8.58], [1.962, 6.544, 11.004], [4.887, 7.458, 14.777], [4.524, 2.376, 6.146], [1.084, 0.961, 5.915], [5.212, 10.276, 5.83], [9.383, 9.387, 6.026], [0.064, 0.829, 16.347], [8.353, 5.024, 14.534], [3.211, 2.457, 12.442], [1.238, 4.073, 6.012], [2.177, 0.593, 8.624], [4.113, 4.438, 7.803], [0.798, 5.13, 15.16], [6.049, 7.687, 5.815], [3.496, 6.352, 11.46], [2.629, 0.649, 5.434], [7.899, 9.528, 10.115], [2.327, 4.89, 15.495], [6.734, 9.429, 7.816], [9.28, 9.691, 7.631], [1.032, 0.646, 7.502], [7.831, 3.9, 9.067], [0.731, 2.827, 11.711], [1.905, 0.308, 11.855], [10.432, 10.447, 5.333], [4.257, 4.004, 6.246], [8.627, 0.62, 12.126], [6.336, 0.698, 13.458], [1.369, 9.566, 10.885], [1.572, 8.08, 11.457], [0.467, 5.274, 8.644], [7.883, 4.32, 13.169], [8.684, 8.519, 12.507], [10.309, 9.827, 10.699], [6.55, 6.152, 6.129], [5.521, 9.798, 23.855], [7.986, 8.379, 22.512], [2.971, 9.922, 23.968], [9.477, 2.875, 19.624], [7.161, 6.847, 16.608], [0.243, 1.273, 21.91], [0.295, 1.165, 19.714], [10.494, 9.949, 24.011], [9.822, 1.375, 23.658], [0.299, 2.41, 16.178], [9.118, 4.879, 18.027], [1.948, 1.292, 18.38], [9.59, 4.712, 23.525], [1.482, 8.279, 18.215], [9.394, 10.087, 20.035], [4.119, 2.818, 19.582], [6.62, 8.405, 18.53], [0.244, 4.775, 21.861], [3.082, 6.579, 23.896], [8.011, 4.527, 22.341], [5.469, 1.39, 19.955], [0.586, 3.038, 23.805], [8.455, 6.405, 23.986], [6.742, 9.983, 22.285], [6.573, 3.149, 20.226], [4.171, 10.2, 16.461], [5.417, 4.95, 21.914], [2.598, 3.248, 18.299], [5.55, 1.323, 22.049], [5.099, 8.417, 19.793], [4.226, 8.261, 23.406], [1.916, 3.034, 22.279], [7.854, 6.61, 18.496], [2.738, 8.288, 21.992], [1.627, 9.985, 22.362], [6.886, 1.316, 18.473], [4.278, 1.075, 23.659], [8.001, 9.999, 18.507], [1.324, 4.86, 18.186], [9.648, 8.054, 23.563], [0.395, 6.465, 23.867], [5.419, 8.366, 21.789], [2.816, 4.826, 22.052], [6.594, 4.826, 18.317], [5.803, 1.765, 24.667], [5.267, 4.838, 19.865], [0.219, 8.216, 21.929], [8.673, 2.985, 24.367], [6.952, 6.353, 22.469], [10.487, 4.789, 19.74], [8.061, 0.895, 22.937], [1.448, 3.09, 20.167], [4.345, 4.962, 23.56], [7.787, 3.163, 18.545], [7.274, 9.972, 16.525], [1.394, 9.971, 20.28], [1.405, 6.519, 20.166], [3.502, 3.039, 23.73], [1.392, 10.379, 16.254], [9.405, 6.519, 19.986], [9.778, 0.658, 17.827], [5.574, 6.791, 23.843], [2.756, 1.17, 22.138], [1.709, 6.489, 22.298], [2.782, 9.927, 17.821], [6.657, 10.11, 20.302], [6.034, 4.318, 24.347], [4.198, 10.265, 19.431], [2.709, 6.564, 18.52], [7.815, 2.881, 16.486], [0.054, 8.298, 19.711], [6.863, 2.832, 23.427], [9.158, 8.273, 18.176], [9.075, 4.409, 12.075], [4.186, 4.458, 12.172], [7.637, 1.085, 15.288], [3.909, 4.893, 18.295], [2.912, 3.562, 16.187], [5.88, 4.933, 15.78], [3.284, 5.384, 14.156], [6.698, 6.479, 20.294], [3.2, 0.394, 14.262], [6.348, 4.787, 12.805], [7.811, 2.686, 13.501], [9.645, 4.149, 16.034], [4.082, 6.656, 20.046], [5.726, 8.54, 16.496], [10.178, 8.066, 14.652], [6.367, 7.457, 11.619], [9.566, 0.288, 15.173]]}, "structure_after_r2SCAN": {"cell_angstrom": [10.5, 10.5, 30.0], "elements": "Si Si O O Si O Si O Si Si O O O O O O Si O O Si O O Si O O O O O Si O O O O Si O O Si Si O O Si O Si Si O O Si Si O O O O O O Si O O O O O O O Si O O Si O Si Si O O Si O O O O O O Hf O Hf O O O Hf O O O O O O O Hf O O Hf O O O Hf O Hf Hf Hf Hf O Hf O Hf Hf O Hf O O O O O Hf O O Hf Hf O O Hf Hf O O O O O O O O O Hf Hf O O O Hf O Hf Hf O O Yb Yb O O Ba O O Ba O O Yb O Yb Ba Ba O", "tags": "010100001110000111011110010011111110011000011100010101100011100111101110222111122111211111221222111121221221211221212112212121111211122211211112111111111111111111", "positions_angstrom": [[4.026, 0.804, 6.302], [7.33, 1.487, 12.42], [7.85, 9.579, 5.456], [7.909, 6.432, 10.1], [6.425, 9.243, 6.214], [7.815, 1.216, 8.67], [9.622, 6.257, 6.132], [5.628, 2.714, 8.95], [3.434, 6.974, 14.695], [2.081, 1.912, 11.404], [1.051, 5.465, 11.869], [0.784, 2.546, 5.611], [5.471, 4.987, 5.663], [0.204, 5.222, 5.431], [9.85, 6.064, 7.75], [2.388, 8.05, 14.234], [7.139, 2.486, 9.413], [2.054, 9.683, 9.438], [6.724, 6.075, 7.724], [7.178, 5.42, 9.155], [10.354, 4.347, 9.8], [3.527, 3.815, 10.305], [0.064, 4.247, 11.387], [9.876, 7.841, 5.784], [8.093, 5.905, 5.622], [2.962, 6.259, 16.196], [2.8, 4.302, 5.551], [1.184, 4.244, 7.624], [8.868, 9.613, 11.44], [6.941, 2.209, 11.032], [1.526, 6.278, 9.428], [2.144, 1.734, 9.765], [4.166, 8.015, 17.877], [4.658, 3.992, 9.226], [5.683, 5.112, 9.888], [3.598, 0.368, 7.836], [8.024, 10.09, 8.58], [2.0, 6.51, 10.999], [4.983, 7.395, 14.72], [4.524, 2.376, 6.146], [1.084, 0.961, 5.915], [5.212, 10.276, 5.83], [9.383, 9.387, 6.026], [0.213, 0.777, 16.28], [8.451, 4.968, 14.523], [3.245, 2.403, 12.429], [1.238, 4.073, 6.012], [2.177, 0.593, 8.624], [4.113, 4.438, 7.803], [0.898, 5.07, 15.113], [6.049, 7.687, 5.815], [3.533, 6.3, 11.452], [2.629, 0.649, 5.434], [7.891, 9.515, 10.109], [2.428, 4.82, 15.437], [6.734, 9.429, 7.816], [9.28, 9.691, 7.631], [1.032, 0.646, 7.502], [7.841, 3.9, 9.031], [0.744, 2.804, 11.734], [1.896, 0.27, 11.85], [10.432, 10.447, 5.333], [4.257, 4.004, 6.246], [8.614, 0.565, 12.131], [6.312, 0.73, 13.427], [1.373, 9.525, 10.879], [1.635, 8.05, 11.452], [0.467, 5.274, 8.644], [7.944, 4.288, 13.159], [8.618, 8.47, 12.516], [10.303, 9.73, 10.74], [6.55, 6.152, 6.129], [5.642, 9.722, 23.742], [8.108, 8.303, 22.399], [3.092, 9.846, 23.855], [9.612, 2.79, 19.54], [7.274, 6.769, 16.551], [0.371, 1.205, 21.807], [0.419, 1.085, 19.62], [10.615, 9.874, 23.898], [9.944, 1.299, 23.545], [0.442, 2.369, 16.184], [9.229, 4.804, 17.977], [2.085, 1.213, 18.323], [9.711, 4.637, 23.412], [1.615, 8.212, 18.151], [9.52, 10.006, 19.948], [4.267, 2.73, 19.438], [6.748, 8.338, 18.45], [0.369, 4.701, 21.759], [3.203, 6.503, 23.782], [8.132, 4.451, 22.228], [5.602, 1.306, 19.851], [0.707, 2.962, 23.691], [8.576, 6.329, 23.873], [6.863, 9.907, 22.172], [6.692, 3.063, 20.148], [4.315, 10.135, 16.4], [5.543, 4.87, 21.807], [2.707, 3.173, 18.212], [5.671, 1.247, 21.936], [5.22, 8.347, 19.697], [4.347, 8.185, 23.293], [2.037, 2.958, 22.166], [7.971, 6.538, 18.424], [2.86, 8.212, 21.879], [1.748, 9.909, 22.248], [7.027, 1.241, 18.392], [4.399, 0.999, 23.546], [8.134, 9.916, 18.42], [1.438, 4.792, 18.097], [9.769, 7.978, 23.45], [0.516, 6.389, 23.754], [5.53, 8.311, 21.684], [2.937, 4.75, 21.938], [6.71, 4.741, 18.246], [5.924, 1.689, 24.553], [5.38, 4.75, 19.77], [0.342, 8.131, 21.827], [8.794, 2.909, 24.254], [7.073, 6.277, 22.355], [10.616, 4.72, 19.649], [8.182, 0.819, 22.824], [1.581, 3.036, 20.066], [4.466, 4.886, 23.447], [7.913, 3.087, 18.487], [7.428, 9.889, 16.447], [1.506, 9.897, 20.194], [1.529, 6.44, 20.072], [3.623, 2.963, 23.616], [1.544, 10.331, 16.187], [9.532, 6.449, 19.905], [9.925, 0.557, 17.752], [5.695, 6.715, 23.729], [2.877, 1.094, 22.024], [1.83, 6.413, 22.184], [2.91, 9.858, 17.733], [6.781, 10.042, 20.199], [6.155, 4.242, 24.233], [4.327, 10.191, 19.341], [2.834, 6.497, 18.439], [7.954, 2.805, 16.434], [0.176, 8.223, 19.623], [6.984, 2.756, 23.314], [9.279, 8.19, 18.101], [9.102, 4.402, 12.046], [4.239, 4.395, 12.148], [7.761, 1.023, 15.226], [4.009, 4.819, 18.228], [3.04, 3.5, 16.12], [5.971, 4.845, 15.735], [3.381, 5.321, 14.104], [6.82, 6.41, 20.206], [3.364, 0.24, 14.148], [6.4, 4.74, 12.824], [7.88, 2.65, 13.477], [9.761, 4.084, 15.997], [4.218, 6.584, 19.947], [5.856, 8.473, 16.424], [10.249, 7.987, 14.566], [6.33, 7.403, 11.591], [9.71, 0.265, 15.099]]}, "run_times": ["melt and quench of 2 cells with the learned potential PET-MAD, 64 runs (162 atoms): 2,030 to 5,521 s each on 4 vCPUs (AMD EPYC, Intel Xeon).", "r²SCAN relaxation in VASP, 128 runs (162 atoms): 865 to 6,816 s each on 16 vCPUs (AMD EPYC, Intel Xeon).", "HSE06 single point in VASP, 4 runs (162 atoms): 1,138 to 2,024 s each on 16 vCPUs (AMD EPYC, Intel Xeon)."]}